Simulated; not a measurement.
{"formula": "Sr4Pd2Zn", "space_group": "Cm", "property": "electric field gradients and quadrupole couplings", "method": {"name": "r²SCAN", "program": "our DFT code", "known_error": "In our tests on 74 crystals, 83 quadrupole couplings of various elements lay typically 10% from the measured ones, and within 25% four times in five, though small ones can be far off."}, "notes": ["The gradients are for atoms at rest. Vzz is the tensor's principal value of largest size. A coupling is the size of eQVzz/h, for the isotope's tabulated quadrupole moment Q (Stone, IAEA, INDC(NDS)-0833, 2021). A site's number counts its element's sites in the structure's order."], "caution": "Some of these results are doubtful; see the notes after them.", "values": {"sites": {"Sr1": {"Vzz_1e21_V_per_m2": -2.62, "asymmetry": 0.8, "isotope": "87Sr", "quadrupole_coupling_size_MHz": 19.3, "highest_NQR_line_MHz": 3.05}, "Sr2": {"Vzz_1e21_V_per_m2": -2.44, "asymmetry": 0.36, "isotope": "87Sr", "quadrupole_coupling_size_MHz": 18.0, "highest_NQR_line_MHz": 2.97}, "Sr3": {"Vzz_1e21_V_per_m2": 2.2, "asymmetry": 0.95, "isotope": "87Sr", "quadrupole_coupling_size_MHz": 16.2, "highest_NQR_line_MHz": 2.49}, "Sr4": {"Vzz_1e21_V_per_m2": -2.37, "asymmetry": 0.13, "isotope": "87Sr", "quadrupole_coupling_size_MHz": 17.5, "highest_NQR_line_MHz": 2.91}, "Sr5": {"Vzz_1e21_V_per_m2": 2.87, "asymmetry": 0.51, "isotope": "87Sr", "quadrupole_coupling_size_MHz": 21.1, "highest_NQR_line_MHz": 3.45}, "Sr6": {"Vzz_1e21_V_per_m2": 6.45, "asymmetry": 0.16, "isotope": "87Sr", "quadrupole_coupling_size_MHz": 47.6, "highest_NQR_line_MHz": 7.92}, "Pd1": {"Vzz_1e21_V_per_m2": 3.33, "asymmetry": 0.67, "isotope": "105Pd", "quadrupole_coupling_size_MHz": 53.1, "highest_NQR_line_MHz": 14.8}, "Pd2": {"Vzz_1e21_V_per_m2": 6.6, "asymmetry": 0.77, "isotope": "105Pd", "quadrupole_coupling_size_MHz": 105, "highest_NQR_line_MHz": 29.0}, "Pd3": {"Vzz_1e21_V_per_m2": 5.34, "asymmetry": 0.68, "isotope": "105Pd", "quadrupole_coupling_size_MHz": 85.2, "highest_NQR_line_MHz": 23.8}, "Zn1": {"Vzz_1e21_V_per_m2": -2.28, "asymmetry": 0.81, "Vzz_axis": "towards a neighbouring Sr", "isotope": "67Zn", "quadrupole_coupling_size_MHz": 6.73, "highest_NQR_line_MHz": 1.83}, "Zn2": {"Vzz_1e21_V_per_m2": 3.83, "asymmetry": 0.8, "Vzz_axis": "along c", "isotope": "67Zn", "quadrupole_coupling_size_MHz": 11.3, "highest_NQR_line_MHz": 3.09}}}, "structure": {"cell": {"a": 12.387, "b": 9.231, "c": 8.471, "beta": 109.11}, "sites": [["Sr", "2a", 0, 0, 0], ["Sr", "2a", 0.0071, 0, 0.5087], ["Sr", "2a", 0.4854, 0, 0.9923], ["Sr", "2a", 0.4972, 0, 0.5067], ["Sr", "4b", 0.2169, 0.239, 0.8607], ["Sr", "4b", 0.236, 0.2397, 0.3655], ["Pd", "2a", 0.2751, 0, 0.139], ["Pd", "2a", 0.2886, 0, 0.6436], ["Pd", "4b", 0.424, 0.2616, 0.7127], ["Zn", "2a", 0.7829, 0, 0.1426], ["Zn", "2a", 0.8016, 0, 0.6534]], "relaxed_in": "r²SCAN", "starting_structure": "a calculated one from the Alexandria database"}, "ground_state": {"method": "r²SCAN", "program": "our DFT code", "energy_above_hull_meV_per_atom": 45, "magnetic_order": "none"}, "notes_on_the_results": {"notes": ["At Zn1, a coarser mesh of k-points changes the gradient by 5%.", "The gradient at Pd1, Pd2 and Pd3 is what is left of large parts that cancel. In our repeats of gradients over 0.3 × 10²¹ V/m² that passed our other checks, our DFT code's and VASP's sizes differed by over a quarter at 3 of 36 sites of Pd and 12 of 55 of Pt.", "At Sr1, Sr2, Sr3, Sr4, Sr5, Sr6, Pd1, Pd2 and Pd3, a coarser mesh of k-points may change the gradient by up to a quarter, or by 0.04 × 10²¹ V/m² where it is small.", "Where the asymmetry is near 1, Vzz's sign and axis say little."]}, "run_times": {"this_property": ["Our DFT code, r²SCAN single point with electric field gradients, 2 runs (14 atoms): 36 s (192 k-points) and 53 s (432 k-points) on 16 vCPUs (AMD EPYC)."]}}